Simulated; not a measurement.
{"formula": "Mg3Ni3MnO8", "space_group": "R-3m", "property": "refractive index and optical absorption", "method": {"name": "r²SCAN+U by independent particles, moved to HSE06's gap, without excitons, local fields, phonons or spin–orbit coupling", "program": "dft", "known_error": "We have no test on magnets, and in our tests on 54 other crystals with direct gaps over 1.2 eV, it missed the refractive index measured below the gap by 3% on average."}, "notes": ["In a magnet one shift for all transitions is crude, and those within an ion's own shell, which colour many such crystals, are missing.", "The onsets share the error of HSE06's gap. In our tests on 44 magnetic insulators of 3d metals, HSE06 missed the measured gap, mostly an edge of absorption, by 0.7 eV on average, and was usually too wide.", "Coordinates of k are in the reciprocal axes of the conventional cell.", "The remaining notes are on the crystal's structure and ground state.", "In our tests on oxides, the gap in r²SCAN with a U missed measured ones by 0.5 eV on average, and was about as often too wide as too narrow.", "r²SCAN+U can choose the wrong magnetic order, or give one to a crystal that really has none."], "caution": "The crystal's structure or ground state is in some doubt; see the notes after the results.", "structure": {"cell": {"a": 5.929, "c": 14.354}, "sites": [["Mg", "9d", 0.5, 0, 0.5], ["Ni", "9e", 0.5, 0, 0], ["Mn", "3b", 0, 0, 0.5], ["O", "6c", 0, 0, 0.2487], ["O", "18h", 0.1525, 0.8475, 0.576]], "relaxed_in": "r²SCAN+U (U = 2.4 eV on Ni and 1.7 eV on Mn)", "starting_structure": "a calculated one from the Materials Project"}, "values": {"refractive_index_at_long_wavelengths": 2.02, "electronic_permittivity": 4.07, "refractive_index_at_589_nm": 2.08, "refractive_index_at_589_nm_by_polarisation": {"across c": 2.07, "along c": 2.1}, "birefringence_at_long_wavelengths": 0.026, "birefringence_at_589_nm": 0.027, "abbe_number": 22, "onset_of_direct_absorption_at_1_per_μm_eV": 3.71, "onset_above_band_gap_eV": 0.26, "onset_of_direct_absorption_at_10_per_μm_eV": 4.38, "direct_absorption_at_589_nm_per_μm": 0, "efficiency_of_an_ideal_solar_cell_0.5_μm_thick_by_direct_absorption_percent": 0.5}, "ground_state": {"method": "r²SCAN+U", "program": "dft", "energy_above_hull_meV_per_atom": 7, "magnetic_order": "ferrimagnetic"}, "notes_on_the_results": {"notes": ["Every transition is moved up by 0.91 eV, which makes the least direct gap 3.68 eV, as in HSE06. The band gap in HSE06 is 3.45 eV, and without a phonon or the flip of a spin nothing is absorbed between the two.", "The transition across r²SCAN+U's least direct gap, at the zone-boundary point k = (0, 0.5, 1), is weak: its Kane energy 2|p|²/m is 0.39 eV, as a mean over polarisations (0.59 across c and 0.00 along c). The first transition at that point whose mean Kane energy is 1 eV or more lies 2.46 eV higher.", "Some polarisation reaches 1 per μm at 3.70 eV, and at 3.99 eV all of them do, a spread of 0.29 eV. By axis, it is first reached at 3.70 eV across c and 3.99 eV along c.", "Up to 11 eV, the mean ε₂, smoothed, has peaks of 3.2 at 4.7 eV, 4.2 at 7.0 eV and 3.9 at 7.6 eV.", "The remaining notes are on the crystal's structure and ground state.", "In rougher runs, whose k-points may differ, another magnetic order has nearly the lowest one's energy, and a gap in r²SCAN+U that is about 0.3 eV wider."]}, "run_times": {"this_property": ["HSE06 single point (15 atoms, 4×4×4 k-mesh, spin-polarised): 30 s on 16 vCPUs (AMD EPYC).", "r²SCAN+U single point with independent-particle optics, 2 runs (15 atoms, 400 k-points, spin-polarised): 31 s (1 k-point for the optics, 42 empty bands) and 5.0 min (57 empty bands) on 16 vCPUs (AMD EPYC).", "Together these used 97 vCPU-minutes."]}}